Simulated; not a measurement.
{"formula": "Bi3O3(AsO4)", "space_group": "R3m", "property": "electric field gradients and quadrupole couplings", "method": {"name": "r²SCAN", "program": "dft", "known_error": "In our tests on 74 crystals, 83 quadrupole couplings of various elements lay typically 10% from the measured ones, and within 25% four times in five, though small ones can be far off."}, "notes": ["The gradients are for atoms at rest. Vzz is the tensor's principal value of largest size. A coupling is the size of eQVzz/h, for the isotope's tabulated quadrupole moment Q (Stone, IAEA, INDC(NDS)-0833, 2021, and for Bi arXiv:2503.19488). A site's number counts its element's sites in the structure's order. The gradients are calculated with harder PAW data than usual, which can change the gradients at elements other than Bi by about a tenth.", "Spin–orbit coupling is left out, which can move the gradients at and beside Bi. In our tests it moved some heavy elements' by next to nothing, and Bi's in Bi₂Se₃ by over half.", "The remaining notes are on the crystal's structure and ground state.", "With spin–orbit coupling a gap in r²SCAN is usually too narrow, so it needn't be nearer the real one than the gap without."], "caution": "Some of these results are doubtful; see the notes after them.", "structure": {"cell": {"a": 7.977, "c": 9.29}, "sites": [["Bi", "9b", 0.1563, 0.8437, 0], ["As", "3a", 0, 0, 0.6456], ["O", "3a", 0, 0, 0.8309], ["O", "9b", 0.2083, 0.7917, 0.7457], ["O", "9b", 0.2177, 0.7823, 0.2473]], "relaxed_in": "r²SCAN", "starting_structure": "a calculated one, made by putting other elements into a structure from the Materials Project or the Crystallography Open Database and relaxing it with the learned potential PET-OMat"}, "values": {"sites": {"Bi": {"Vzz_1e21_V_per_m2": 58.9, "asymmetry": 1.0, "isotope": "209Bi", "quadrupole_coupling_size_MHz": 601, "highest_NQR_line_MHz": 91.6}, "As": {"Vzz_1e21_V_per_m2": -0.56, "asymmetry": 0.0, "isotope": "75As", "quadrupole_coupling_size_MHz": 4.21, "highest_NQR_line_MHz": 2.11}, "O1": {"Vzz_1e21_V_per_m2": 13.0, "asymmetry": 0.0, "isotope": "17O", "quadrupole_coupling_size_MHz": 8.06, "highest_NQR_line_MHz": 2.42}, "O2": {"Vzz_1e21_V_per_m2": -8.52, "asymmetry": 0.67, "isotope": "17O", "quadrupole_coupling_size_MHz": 5.27, "highest_NQR_line_MHz": 1.47}, "O3": {"Vzz_1e21_V_per_m2": 13.1, "asymmetry": 0.28, "isotope": "17O", "quadrupole_coupling_size_MHz": 8.13, "highest_NQR_line_MHz": 2.4}}}, "ground_state": {"method": "r²SCAN", "program": "dft", "energy_above_hull_meV_per_atom": 57, "magnetic_order": "none"}, "notes_on_the_results": {"notes": ["By Löwdin's projections, Bi's p orbital along the axis of Vzz holds 0.48 electrons, and the two across it 0.57 each on average. These counts move charge from anions to cations, so they compare only between sites with like neighbours, and to about 0.03 electron. In our tests an imbalance of under 0.2 electron followed the gradient poorly.", "Where the asymmetry is near 1, Vzz's sign and axis say little.", "The remaining notes are on the crystal's structure and ground state.", "Without spin–orbit coupling, a wide gap in r²SCAN of an oxide of Bi is typically within about 10% of the measured edge of absorption."]}, "run_times": {"this_property": ["r²SCAN single point with electric field gradients (11 atoms, 256 k-points, 800 eV cutoff): 28 s on 4 vCPUs (AMD EPYC).", "r²SCAN single point (11 atoms, 256 k-points): 16 s on 4 vCPUs (AMD EPYC).", "Together these used 2.9 vCPU-minutes."]}}